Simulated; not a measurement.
{"material": "Ta₂Si on GaAs(001)", "family": "metallic compounds on III–V and II–VI semiconductors", "design": {"semiconductor": "GaAs", "face": "(001)", "contact": "Ta2Si"}, "name": "Ta₂Si on GaAs(001)", "semiconductor": "GaAs", "semiconductor_face": "(001)", "contact": "Ta2Si", "contact_structure": "CuAl₂ type", "contact_space_group": "I4/mcm", "spin": "none, so any magnetic order is left out", "terminating_element": null, "segregated_element": null, "method": "Periodic cells of alternating semiconductor and contact, each with two interfaces and its own orientation of the contact, which takes the strain. The learned potential PET-MAD chose each cell's endings and arrangement. Our DFT code then relaxed all but the semiconductor's middle in r²SCAN (PAW, 480 eV). A barrier joins r²SCAN's Fermi level to the bulk's HSE06 band edges through the electrostatic potential in that middle, with spin–orbit coupling in the valence edge. It and the interface energy are means of the cell's two interfaces. The interface energy is against the bulk semiconductor and the strained contact, whose strain energy is the learned potential's, at the chemical potentials given, and against the pure element for any added atoms. A relaxation has settled once its forces are under 0.12 eV/Å and the next step promises under 0.03 eV, or once they are under 0.35 eV/Å and two steps have gained under 0.03 eV.", "check_against_measurements": {"summary": "This method failed its comparison with measurements on such contacts. Against 47 published barriers of cleanly laid contacts on III–V crystals, nearly all pure metals and two on an antimony-covered face, it was 0.30 eV off (root mean square), and 0.19 eV too low on average. The difference between two contacts on one crystal was 0.22 eV off, which is worse than the 0.17 eV of predicting none, though the difference between two semiconductors under one metal did beat that. These compounds, the ordered alloys and interface energies are unchecked. So these values are this method's, and aren't known to be a real contact's.", "properties": {}}, "notes": ["arsenic's chemical potential is against its layers as r²SCAN relaxed them, which lie much further apart than in grey arsenic", "every interface is clean and at 0 K; the search lets the outer 3 to 4 Å of each crystal mix, which for a reactive metal can take up most or all of the contact, as that may be only 11 Å thick", "the search is short and can miss the lowest arrangement, and the barriers have no image lowering or band bending", "the k-mesh is shifted to leave out the zone's centre, so states at a band's very edge aren't sampled; a negative barrier means that the Fermi level lies in the band, and its size is rough", "VASP supplied the band edges' small steps from the k-mesh to the true extrema, and the spin–orbit shift"], "caution": "Some of these results are doubtful; see the notes after them.", "electron_barrier_eV": 0.48, "hole_barrier_eV": 0.74, "hse06_band_gap_eV": 1.23, "interface_energy_J_per_m2": 1.38, "values_are": "means over the cells", "cells_without_a_result": 0, "barrier_standard_error_eV": 0.25, "barrier_standard_error_is": "from these cells' scatter", "chemical_potentials_against_the_elements_eV": {"Ga": -0.45, "As": -0.45, "Ta": -0.46, "Si": -0.92}, "cells": [{"contact_face": "(001)", "contact_strains_percent": [2.8, 2.8], "area_angstrom2": 80.4, "formula": "As46Ga40Si20Ta49", "electron_barrier_eV": 0.23, "hole_barrier_eV": 0.99, "interface_energy_J_per_m2": 1.32, "rough_electron_barriers_at_the_semiconductors_upper_and_lower_faces_from_the_field_in_its_middle_eV": [0.13, 0.33], "k_mesh": [4, 4, 1], "largest_force_eV_per_angstrom": 0.084, "relaxation_settled": true, "thickest_mixed_layer_angstrom": 0.1, "contact_atoms": 69, "contact_atoms_over_3.6_angstrom_from_the_semiconductors": 47, "structure_from_the_learned_potential": {"lattice_angstrom": [[4.01, 8.019, 0.0], [-8.019, 4.01, 0.0], [-2.008, 0.015, 38.658]], "species": ["Ta", "Ta", "Ta", "Ta", "Ta", "Ta", "Ta", "Ta", "Si", "Si", "Si", "Si", "Ta", "Ta", "Ta", "Ta", "Ta", "Ta", "Ta", "Ta", "As", "As", "As", "As", "As", "As", "Ga", "Ga", "Ga", "Ga", "Ga", "As", "As", "As", "As", "As", "Ga", "Ga", "Ga", "Ga", "Ga", "As", "As", "As", "As", "As", "Ga", "Ga", "Ga", "Ga", "Ga", "As", "As", "As", "As", "As", "Ga", "Ga", "Ga", "Ga", "Ga", "As", "As", "As", "As", "As", "Ga", "Ga", "Ga", "Ga", "Ga", "As", "As", "As", "As", "As", "Ga", "Ga", "Ga", "Ga", "Ga", "As", "As", "As", "As", "As", "Ga", "Ga", "Ga", "Ga", "Ga", "As", "As", "As", "As", "As", "Ga", "Ga", "Ga", "Ga", "Ga", "As", "As", "As", "As", "Ta", "As", "Ta", "Ta", "Ta", "Ta", "Ta", "Ta", "Ta", "Ta", "Si", "Si", "Si", "Si", "Ta", "Ta", "Ta", "Ta", "Ta", "Ta", "Ta", "Ta", "Si", "Si", "Si", "Si", "Ta", "Ta", "Ta", "Ta", "Ta", "Ta", "Ta", "Ta", "Si", "Si", "Si", "Si", "Ta", "Ta", "Ta", "Ta", "Ta", "Ta", "Ta", "Ta", "Si", "Si", "Si", "Si"], "cartesian_positions_angstrom": [[1.745, 3.643, -15.642], [2.276, 8.367, -15.643], [-0.357, 6.278, -15.597], [-3.642, 9.74, -15.599], [-6.351, 4.293, -15.601], [-1.662, 3.707, -15.598], [-0.306, 9.663, -15.562], [-3.691, 6.358, -15.564], [0.002, 1.998, -14.464], [-4.007, 4.0, -14.372], [2.011, 6.008, -14.28], [-2.001, 8.009, -14.229], [0.369, 7.73, -13.246], [-4.376, 8.294, -13.246], [3.693, 7.756, -13.237], [0.339, 4.256, -13.235], [-1.729, 10.392, -13.158], [-2.276, 5.628, -13.156], [-2.305, 2.333, -13.14], [-5.706, 5.671, -13.148], [-4.006, 3.998, -11.838], [0.008, 1.994, -11.678], [-3.945, 10.092, -11.347], [-0.068, 5.925, -11.348], [-4.009, 6.77, -11.264], [0.003, 9.248, -11.268], [-6.078, 6.038, -9.971], [-1.932, 1.97, -9.976], [2.005, 6.007, -9.915], [-2.015, 9.968, -9.867], [-1.998, 6.055, -9.864], [-5.975, 4.019, -8.573], [-2.041, 3.984, -8.572], [1.961, 4.003, -8.518], [2.05, 8.014, -8.522], [-2.003, 8.013, -8.434], [-7.974, 4.002, -7.104], [-0.046, 4.013, -7.101], [-4.008, 4.006, -7.1], [-4.046, 8.002, -7.068], [0.039, 8.033, -7.069], [-4.007, 2.015, -5.677], [-4.012, 5.998, -5.678], [-4.01, 10.022, -5.685], [0.0, 2.002, -5.693], [0.001, 6.012, -5.685], [2.005, 6.015, -4.253], [-2.005, 2.005, -4.253], [-2.005, 6.015, -4.253], [-2.005, 10.024, -4.253], [-6.015, 6.015, -4.253], [2.005, 8.019, -2.835], [-2.005, 4.01, -2.835], [-2.005, 8.019, -2.835], [-6.015, 4.01, -2.835], [2.005, 4.01, -2.835], [-4.01, 8.019, -1.418], [4.01, 8.019, -1.418], [0.0, 4.01, -1.418], [0.0, 8.019, -1.418], [-4.01, 4.01, -1.418], [-4.01, 10.024, 0.0], [0.0, 2.005, 0.0], [0.0, 6.015, 0.0], [-4.01, 2.005, 0.0], [-4.01, 6.015, 0.0], [-2.005, 6.015, 1.418], [-2.005, 10.024, 1.418], [-6.015, 6.015, 1.418], [2.005, 6.015, 1.418], [-2.005, 2.005, 1.418], [-2.005, 8.019, 2.835], [-6.015, 4.01, 2.835], [2.005, 4.01, 2.835], [2.005, 8.019, 2.835], [-2.005, 4.01, 2.835], [0.0, 4.01, 4.253], [0.0, 8.019, 4.253], [-4.01, 4.01, 4.253], [-4.01, 8.019, 4.253], [0.0, 0.0, 4.253], [-0.0, 6.015, 5.688], [-4.016, 2.006, 5.686], [-4.018, 6.018, 5.695], [-4.003, 10.02, 5.694], [0.007, 2.003, 5.685], [-2.005, 2.009, 7.066], [2.008, 6.008, 7.089], [-2.009, 6.03, 7.09], [-6.022, 6.067, 7.11], [-2.0, 9.977, 7.109], [-6.015, 4.011, 8.479], [-1.917, 4.004, 8.514], [1.922, 8.032, 8.514], [2.007, 4.041, 8.568], [-2.009, 7.993, 8.569], [-3.911, 4.012, 9.806], [3.912, 8.024, 9.812], [-4.013, 8.023, 9.974], [-0.022, 7.929, 10.001], [0.026, 4.109, 10.007], [-4.019, 10.098, 11.376], [-3.994, 5.948, 11.376], [-0.281, 10.01, 11.397], [0.286, 2.027, 11.4], [-6.012, 4.012, 11.53], [0.002, 6.02, 11.671], [-0.32, 3.761, 13.259], [0.32, 8.282, 13.262], [2.233, 5.717, 13.271], [-2.234, 6.313, 13.271], [-2.212, 9.684, 13.288], [-5.804, 6.365, 13.288], [-0.376, 0.212, 13.312], [-3.637, 3.808, 13.312], [-4.007, 8.023, 14.304], [-6.015, 4.015, 14.311], [-2.001, 2.01, 14.314], [0.001, 6.02, 14.548], [-4.364, 2.308, 15.635], [0.358, 1.708, 15.637], [-3.714, 10.393, 15.645], [-4.299, 5.658, 15.642], [1.728, 7.682, 15.691], [-1.656, 7.748, 15.694], [1.659, 4.29, 15.694], [-1.722, 4.358, 15.697], [0.002, 6.02, 16.931], [-6.012, 4.014, 16.873], [-4.008, 8.025, 16.882], [-2.002, 2.01, 16.881], [-2.368, 6.299, 18.139], [-0.36, 0.284, 18.131], [2.372, 5.737, 18.14], [-3.646, 3.732, 18.132], [0.279, 8.391, 18.14], [-5.727, 6.382, 18.132], [-0.272, 3.651, 18.142], [-2.285, 9.669, 18.132], [-4.008, 8.025, 19.367], [-2.003, 2.011, 19.351], [0.002, 6.022, 19.375], [-6.012, 4.016, 19.357], [1.647, 4.294, 20.593], [-4.371, 2.292, 20.587], [-1.644, 7.744, 20.594], [0.364, 1.727, 20.587], [-3.725, 10.388, 20.599], [-1.725, 4.38, 20.586], [-4.288, 5.664, 20.6], [1.732, 7.664, 20.587], [0.002, 6.02, 21.836], [-6.013, 4.015, 21.823], [-4.007, 8.026, 21.853], [-2.004, 2.013, 21.799]]}, "structure_relaxed_in_r2scan": {"lattice_angstrom": [[4.01, 8.019, 0.0], [-8.019, 4.01, 0.0], [-2.007, 0.011, 38.707]], "species": ["Ta", "Ta", "Ta", "Ta", "Ta", "Ta", "Ta", "Ta", "Si", "Si", "Si", "Si", "Ta", "Ta", "Ta", "Ta", "Ta", "Ta", "Ta", "Ta", "As", "As", "As", "As", "As", "As", "Ga", "Ga", "Ga", "Ga", "Ga", "As", "As", "As", "As", "As", "Ga", "Ga", "Ga", "Ga", "Ga", "As", "As", "As", "As", "As", "Ga", "Ga", "Ga", "Ga", "Ga", "As", "As", "As", "As", "As", "Ga", "Ga", "Ga", "Ga", "Ga", "As", "As", "As", "As", "As", "Ga", "Ga", "Ga", "Ga", "Ga", "As", "As", "As", "As", "As", "Ga", "Ga", "Ga", "Ga", "Ga", "As", "As", "As", "As", "As", "Ga", "Ga", "Ga", "Ga", "Ga", "As", "As", "As", "As", "As", "Ga", "Ga", "Ga", "Ga", "Ga", "As", "As", "As", "As", "Ta", "As", "Ta", "Ta", "Ta", "Ta", "Ta", "Ta", "Ta", "Ta", "Si", "Si", "Si", "Si", "Ta", "Ta", "Ta", "Ta", "Ta", "Ta", "Ta", "Ta", "Si", "Si", "Si", "Si", "Ta", "Ta", "Ta", "Ta", "Ta", "Ta", "Ta", "Ta", "Si", "Si", "Si", "Si", "Ta", "Ta", "Ta", "Ta", "Ta", "Ta", "Ta", "Ta", "Si", "Si", "Si", "Si"], "cartesian_positions_angstrom": [[1.71, 3.644, -15.658], [2.306, 8.369, -15.658], [-0.337, 6.306, -15.602], [-3.666, 9.716, -15.602], [-6.341, 4.317, -15.628], [-1.672, 3.687, -15.626], [-0.321, 9.674, -15.571], [-3.683, 6.348, -15.572], [0.003, 1.997, -14.473], [-4.006, 4.001, -14.371], [2.008, 6.008, -14.284], [-2.003, 8.011, -14.254], [0.348, 7.711, -13.234], [-4.355, 8.311, -13.234], [3.714, 7.754, -13.277], [0.308, 4.258, -13.275], [-1.667, 10.386, -13.166], [-2.336, 5.637, -13.167], [-2.299, 2.348, -13.175], [-5.714, 5.654, -13.178], [-4.006, 4.002, -11.792], [0.004, 1.997, -11.687], [-3.98, 10.113, -11.338], [-0.032, 5.911, -11.338], [-4.051, 6.795, -11.253], [0.042, 9.227, -11.253], [-6.084, 6.023, -9.956], [-1.934, 1.985, -9.96], [2.005, 6.008, -9.871], [-1.995, 9.987, -9.914], [-2.015, 6.04, -9.912], [-5.978, 3.999, -8.545], [-2.041, 4.008, -8.544], [1.96, 3.988, -8.484], [2.049, 8.03, -8.486], [-2.005, 8.014, -8.463], [-7.977, 3.998, -7.092], [-0.043, 4.015, -7.091], [-4.01, 4.006, -7.09], [-4.031, 8.0, -7.078], [0.022, 8.033, -7.078], [-4.01, 2.011, -5.662], [-4.009, 6.003, -5.662], [-4.007, 10.016, -5.67], [-0.0, 2.002, -5.674], [-0.002, 6.018, -5.67], [2.005, 6.015, -4.253], [-2.005, 2.005, -4.253], [-2.005, 6.015, -4.253], [-2.005, 10.024, -4.253], [-6.015, 6.015, -4.253], [2.005, 8.019, -2.835], [-2.005, 4.01, -2.835], [-2.005, 8.019, -2.835], [-6.015, 4.01, -2.835], [2.005, 4.01, -2.835], [-4.01, 8.019, -1.418], [4.01, 8.019, -1.418], [0.0, 4.01, -1.418], [0.0, 8.019, -1.418], [-4.01, 4.01, -1.418], [-4.01, 10.024, 0.0], [0.0, 2.005, 0.0], [0.0, 6.015, 0.0], [-4.01, 2.005, 0.0], [-4.01, 6.015, 0.0], [-2.005, 6.015, 1.418], [-2.005, 10.024, 1.418], [-6.015, 6.015, 1.418], [2.005, 6.015, 1.418], [-2.005, 2.005, 1.418], [-2.005, 8.019, 2.835], [-6.015, 4.01, 2.835], [2.005, 4.01, 2.835], [2.005, 8.019, 2.835], [-2.005, 4.01, 2.835], [0.0, 4.01, 4.253], [0.0, 8.019, 4.253], [-4.01, 4.01, 4.253], [-4.01, 8.019, 4.253], [0.0, 0.0, 4.253], [0.0, 6.015, 5.663], [-4.023, 2.009, 5.671], [-4.029, 6.013, 5.676], [-3.99, 10.026, 5.676], [0.013, 2.001, 5.672], [-2.005, 2.006, 7.049], [2.014, 6.007, 7.064], [-2.014, 6.023, 7.064], [-6.024, 6.042, 7.126], [-1.996, 9.999, 7.126], [-6.014, 4.011, 8.531], [-1.928, 4.001, 8.475], [1.93, 8.03, 8.475], [2.004, 4.048, 8.522], [-2.006, 7.983, 8.521], [-3.863, 4.03, 9.874], [3.865, 8.002, 9.874], [-4.01, 8.021, 9.934], [-0.026, 7.922, 9.972], [0.026, 4.11, 9.975], [-4.018, 10.042, 11.383], [-3.999, 6.001, 11.383], [-0.266, 9.96, 11.393], [0.267, 2.07, 11.393], [-6.013, 4.011, 11.518], [0.001, 6.018, 11.666], [-0.358, 3.793, 13.303], [0.362, 8.242, 13.305], [2.209, 5.777, 13.287], [-2.208, 6.256, 13.287], [-2.194, 9.7, 13.257], [-5.823, 6.344, 13.257], [-0.372, 0.227, 13.275], [-3.636, 3.786, 13.274], [-4.009, 8.022, 14.25], [-6.013, 4.012, 14.308], [-2.003, 2.008, 14.318], [0.001, 6.017, 14.577], [-4.35, 2.33, 15.632], [0.344, 1.686, 15.632], [-3.694, 10.36, 15.621], [-4.322, 5.685, 15.621], [1.71, 7.677, 15.735], [-1.665, 7.725, 15.697], [1.668, 4.31, 15.697], [-1.707, 4.358, 15.736], [0.001, 6.018, 16.952], [-6.013, 4.012, 16.869], [-4.008, 8.022, 16.868], [-2.003, 2.008, 16.888], [-2.363, 6.324, 18.161], [-0.341, 0.31, 18.137], [2.367, 5.711, 18.16], [-3.665, 3.706, 18.136], [0.299, 8.375, 18.168], [-5.701, 6.369, 18.126], [-0.296, 3.66, 18.168], [-2.316, 9.676, 18.126], [-4.008, 8.023, 19.379], [-2.003, 2.008, 19.368], [0.001, 6.018, 19.398], [-6.013, 4.013, 19.368], [1.667, 4.325, 20.612], [-4.371, 2.311, 20.595], [-1.664, 7.71, 20.612], [0.365, 1.705, 20.595], [-3.692, 10.379, 20.617], [-1.707, 4.366, 20.6], [-4.325, 5.667, 20.617], [1.71, 7.67, 20.599], [0.002, 6.018, 21.873], [-6.013, 4.012, 21.856], [-4.008, 8.023, 21.885], [-2.004, 2.008, 21.822]]}}, {"contact_face": "(101)", "contact_strains_percent": [0.6, -2.4], "area_angstrom2": 96.5, "formula": "As49Ga49Si28Ta56", "electron_barrier_eV": 0.74, "hole_barrier_eV": 0.49, "interface_energy_J_per_m2": 1.44, "rough_electron_barriers_at_the_semiconductors_upper_and_lower_faces_from_the_field_in_its_middle_eV": [0.68, 0.79], "k_mesh": [4, 2, 1], "largest_force_eV_per_angstrom": 0.101, "relaxation_settled": true, "thickest_mixed_layer_angstrom": 0.0, "contact_atoms": 84, "contact_atoms_over_3.6_angstrom_from_the_semiconductors": 52, "structure_from_the_learned_potential": {"lattice_angstrom": [[8.019, 0.0, 0.0], [0.0, 12.029, 0.0], [-1.182, 2.193, 37.191]], "species": ["Ta", "Ta", "Ta", "Ta", "Si", "Si", "Si", "Si", "Ta", "Ta", "Ta", "Ta", "Ta", "Ta", "Ta", "Ta", "Si", "Si", "Si", "Si", "Ta", "Ta", "Ta", "Ta", "As", "As", "As", "As", "Ga", "Ga", "Ga", "Ga", "Ga", "Ga", "As", "As", "As", "As", "As", "As", "Ga", "Ga", "Ga", "Ga", "Ga", "Ga", "As", "As", "As", "As", "As", "As", "Ga", "Ga", "Ga", "Ga", "Ga", "Ga", "As", "As", "As", "As", "As", "As", "Ga", "Ga", "Ga", "Ga", "Ga", "Ga", "As", "As", "As", "As", "As", "As", "Ga", "Ga", "Ga", "Ga", "Ga", "Ga", "As", "As", "As", "As", "As", "As", "Ga", "Ga", "Ga", "Ga", "Ga", "Ga", "As", "As", "As", "As", "As", "As", "Ga", "Ga", "Ga", "Ga", "Ga", "Ga", "As", "As", "As", "As", "As", "As", "Ga", "Ga", "Ga", "Ga", "Ga", "Ga", "As", "As", "Ga", "As", "Ta", "Ta", "Ta", "Ta", "Si", "Si", "Si", "Si", "Ta", "Ta", "Ta", "Ta", "Ta", "Ta", "Ta", "Ta", "Si", "Si", "Si", "Si", "Ta", "Ta", "Ta", "Ta", "Ta", "Ta", "Ta", "Ta", "Si", "Si", "Si", "Si", "Ta", "Ta", "Ta", "Ta", "Ta", "Ta", "Ta", "Ta", "Si", "Si", "Si", "Si", "Ta", "Ta", "Ta", "Ta", "Ta", "Ta", "Ta", "Ta", "Si", "Si", "Si", "Si", "Ta", "Ta", "Ta", "Ta"], "cartesian_positions_angstrom": [[4.844, 8.62, -14.972], [4.855, 2.607, -14.97], [0.834, 5.613, -14.961], [0.848, 11.642, -14.944], [6.437, 10.683, -14.626], [2.433, 1.656, -14.61], [2.418, 7.684, -14.59], [6.437, 4.657, -14.583], [3.976, 11.616, -14.333], [3.994, 5.627, -14.302], [8.007, 2.593, -14.306], [7.982, 8.626, -14.294], [2.438, 3.681, -13.011], [6.408, 0.666, -12.975], [6.423, 6.619, -12.864], [2.382, 9.678, -12.862], [4.012, 1.689, -12.652], [4.021, 7.716, -12.593], [8.019, 10.743, -12.594], [0.034, 4.643, -12.593], [5.63, 9.67, -12.392], [1.575, 6.607, -12.355], [5.619, 3.617, -12.333], [1.601, 0.694, -12.317], [3.936, 11.468, -11.542], [7.905, 8.43, -11.494], [3.845, 5.399, -11.488], [7.804, 2.366, -11.461], [6.204, 6.065, -10.141], [2.025, 9.884, -10.124], [2.716, 2.045, -10.007], [5.319, 1.978, -9.895], [5.893, 9.909, -9.792], [1.78, 6.044, -9.774], [1.939, 11.988, -8.689], [6.051, 4.037, -8.606], [6.013, -0.008, -8.54], [2.036, 3.973, -8.521], [2.052, 8.051, -8.414], [6.011, 7.916, -8.41], [3.953, 12.014, -7.168], [0.021, 0.025, -7.142], [4.053, 4.059, -7.124], [0.005, 3.967, -7.124], [0.018, 8.013, -7.034], [4.024, 8.012, -6.989], [4.007, 2.006, -5.723], [4.011, 5.997, -5.633], [4.006, 10.057, -5.662], [8.02, 1.993, -5.675], [8.028, 5.978, -5.672], [8.016, 10.05, -5.679], [6.015, 10.024, -4.253], [6.015, 2.005, -4.253], [6.015, 6.015, -4.253], [2.005, 10.024, -4.253], [2.005, 2.005, -4.253], [2.005, 6.015, -4.253], [6.015, 0.0, -2.835], [6.015, 4.01, -2.835], [6.015, 8.019, -2.835], [2.005, 12.029, -2.835], [2.005, 4.01, -2.835], [2.005, 8.019, -2.835], [0.0, 8.019, -1.418], [0.0, 0.0, -1.418], [0.0, 4.01, -1.418], [4.01, 8.019, -1.418], [4.01, 0.0, -1.418], [4.01, 4.01, -1.418], [0.0, 10.024, 0.0], [0.0, 2.005, 0.0], [0.0, 6.015, 0.0], [4.01, 10.024, 0.0], [4.01, 2.005, 0.0], [4.01, 6.015, 0.0], [2.005, 6.015, 1.418], [2.005, 10.024, 1.418], [2.005, 2.005, 1.418], [6.015, 6.015, 1.418], [6.015, 10.024, 1.418], [6.015, 2.005, 1.418], [2.005, 8.019, 2.835], [2.005, 12.029, 2.835], [2.005, 4.01, 2.835], [6.015, 8.019, 2.835], [6.015, 12.029, 2.835], [6.015, 4.01, 2.835], [4.01, 4.01, 4.253], [4.01, 8.019, 4.253], [4.01, 0.0, 4.253], [8.019, 4.01, 4.253], [8.019, 8.019, 4.253], [8.019, 0.0, 4.253], [3.993, 6.005, 5.635], [4.015, 10.017, 5.699], [3.995, 2.012, 5.681], [8.002, 6.01, 5.66], [8.022, 10.043, 5.726], [8.05, 2.0, 5.646], [5.97, 6.034, 7.05], [6.051, 2.009, 7.022], [1.982, 1.987, 7.13], [2.027, 9.997, 7.155], [6.002, 10.105, 7.159], [2.006, 5.95, 7.048], [5.968, 8.013, 8.518], [6.0, 4.012, 8.445], [2.126, 12.036, 8.6], [6.009, 0.138, 8.578], [1.905, 4.005, 8.562], [1.988, 7.894, 8.514], [0.063, 11.894, 9.9], [3.996, 8.131, 9.99], [3.974, 3.669, 9.798], [7.856, 4.469, 10.035], [4.04, 0.831, 10.104], [7.922, 7.222, 9.799], [5.521, 10.616, 11.677], [1.347, 1.664, 11.673], [5.395, 4.65, 11.676], [1.534, 7.703, 11.795], [3.735, 2.689, 12.328], [-0.218, 5.856, 12.357], [7.776, 11.806, 12.503], [3.799, 8.862, 12.498], [5.415, 6.904, 12.628], [1.382, 9.94, 12.767], [5.424, 0.869, 12.757], [1.418, 3.935, 12.717], [7.015, 2.882, 13.066], [6.995, 8.896, 13.152], [2.964, 11.904, 13.108], [3.02, 5.925, 13.113], [5.418, 4.806, 14.405], [5.413, 10.83, 14.478], [1.401, 1.808, 14.453], [1.408, 7.832, 14.503], [6.997, 6.837, 14.714], [2.992, 3.846, 14.688], [6.982, 0.853, 14.746], [2.976, 9.878, 14.763], [4.559, 1.797, 15.07], [4.578, 7.787, 15.07], [0.569, 4.792, 15.071], [0.55, 10.812, 15.128], [6.976, 8.906, 16.352], [2.968, 5.91, 16.337], [6.981, 2.917, 16.335], [2.977, 11.937, 16.35], [0.53, 0.852, 16.711], [4.541, 9.857, 16.714], [0.526, 6.848, 16.716], [4.542, 3.852, 16.686], [6.12, 11.931, 17.059], [2.112, 8.922, 17.069], [6.114, 5.915, 17.032], [2.117, 2.92, 17.03], [0.53, 10.818, 18.327], [4.542, 7.798, 18.325], [0.529, 4.793, 18.311], [4.539, 1.796, 18.308], [2.107, 0.848, 18.66], [6.118, 9.86, 18.668], [2.109, 6.852, 18.664], [6.117, 3.852, 18.655], [7.692, 1.79, 19.006], [3.683, 10.808, 19.013], [7.696, 7.801, 19.017], [3.688, 4.795, 18.999], [6.117, 11.926, 20.278], [2.1, 8.921, 20.288], [6.114, 5.913, 20.284], [2.104, 2.91, 20.269], [7.691, 3.85, 20.615], [3.685, 0.844, 20.607], [7.691, 9.868, 20.63], [3.682, 6.86, 20.623], [5.258, 2.906, 20.973], [1.246, 11.937, 20.98], [5.261, 8.92, 20.985], [1.247, 5.912, 20.978]]}, "structure_relaxed_in_r2scan": {"lattice_angstrom": [[8.019, 0.0, 0.0], [0.0, 12.029, 0.0], [-1.105, 2.172, 37.247]], "species": ["Ta", "Ta", "Ta", "Ta", "Si", "Si", "Si", "Si", "Ta", "Ta", "Ta", "Ta", "Ta", "Ta", "Ta", "Ta", "Si", "Si", "Si", "Si", "Ta", "Ta", "Ta", "Ta", "As", "As", "As", "As", "Ga", "Ga", "Ga", "Ga", "Ga", "Ga", "As", "As", "As", "As", "As", "As", "Ga", "Ga", "Ga", "Ga", "Ga", "Ga", "As", "As", "As", "As", "As", "As", "Ga", "Ga", "Ga", "Ga", "Ga", "Ga", "As", "As", "As", "As", "As", "As", "Ga", "Ga", "Ga", "Ga", "Ga", "Ga", "As", "As", "As", "As", "As", "As", "Ga", "Ga", "Ga", "Ga", "Ga", "Ga", "As", "As", "As", "As", "As", "As", "Ga", "Ga", "Ga", "Ga", "Ga", "Ga", "As", "As", "As", "As", "As", "As", "Ga", "Ga", "Ga", "Ga", "Ga", "Ga", "As", "As", "As", "As", "As", "As", "Ga", "Ga", "Ga", "Ga", "Ga", "Ga", "As", "As", "Ga", "As", "Ta", "Ta", "Ta", "Ta", "Si", "Si", "Si", "Si", "Ta", "Ta", "Ta", "Ta", "Ta", "Ta", "Ta", "Ta", "Si", "Si", "Si", "Si", "Ta", "Ta", "Ta", "Ta", "Ta", "Ta", "Ta", "Ta", "Si", "Si", "Si", "Si", "Ta", "Ta", "Ta", "Ta", "Ta", "Ta", "Ta", "Ta", "Si", "Si", "Si", "Si", "Ta", "Ta", "Ta", "Ta", "Ta", "Ta", "Ta", "Ta", "Si", "Si", "Si", "Si", "Ta", "Ta", "Ta", "Ta"], "cartesian_positions_angstrom": [[4.851, 8.654, -14.982], [4.874, 2.647, -14.973], [0.851, 5.66, -14.962], [0.852, 11.687, -14.953], [6.459, 10.716, -14.634], [2.456, 1.68, -14.65], [2.442, 7.731, -14.591], [6.472, 4.7, -14.606], [4.002, 11.648, -14.372], [4.025, 5.661, -14.324], [8.014, 2.61, -14.342], [8.008, 8.651, -14.313], [2.425, 3.701, -13.049], [6.392, 0.684, -12.944], [6.398, 6.634, -12.828], [2.385, 9.691, -12.801], [4.009, 1.702, -12.664], [4.032, 7.727, -12.58], [8.031, 10.746, -12.609], [0.036, 4.664, -12.584], [5.665, 9.667, -12.406], [1.631, 6.596, -12.372], [5.641, 3.593, -12.395], [1.647, 0.69, -12.354], [3.988, 11.492, -11.63], [7.93, 8.42, -11.547], [3.875, 5.372, -11.543], [7.887, 2.428, -11.525], [6.178, 6.131, -10.128], [2.083, 9.812, -10.104], [2.662, 1.952, -9.934], [5.222, 2.031, -9.89], [5.868, 9.932, -9.793], [1.755, 5.991, -9.813], [1.944, 11.919, -8.648], [6.038, 4.069, -8.629], [5.995, 0.032, -8.561], [2.021, 3.938, -8.529], [2.022, 7.995, -8.409], [6.015, 7.948, -8.388], [3.967, 12.006, -7.143], [-0.006, 0.019, -7.14], [4.045, 4.049, -7.131], [-0.014, 3.971, -7.135], [0.013, 8.016, -7.002], [4.009, 8.007, -6.996], [4.01, 2.007, -5.712], [4.01, 5.992, -5.639], [4.006, 10.044, -5.656], [8.018, 1.997, -5.682], [8.026, 5.971, -5.664], [8.015, 10.056, -5.668], [6.015, 10.024, -4.253], [6.015, 2.005, -4.253], [6.015, 6.015, -4.253], [2.005, 10.024, -4.253], [2.005, 2.005, -4.253], [2.005, 6.015, -4.253], [6.015, 0.0, -2.835], [6.015, 4.01, -2.835], [6.015, 8.019, -2.835], [2.005, 12.029, -2.835], [2.005, 4.01, -2.835], [2.005, 8.019, -2.835], [0.0, 8.019, -1.418], [0.0, 0.0, -1.418], [0.0, 4.01, -1.418], [4.01, 8.019, -1.418], [4.01, 0.0, -1.418], [4.01, 4.01, -1.418], [0.0, 10.024, 0.0], [0.0, 2.005, 0.0], [0.0, 6.015, 0.0], [4.01, 10.024, 0.0], [4.01, 2.005, 0.0], [4.01, 6.015, 0.0], [2.005, 6.015, 1.418], [2.005, 10.024, 1.418], [2.005, 2.005, 1.418], [6.015, 6.015, 1.418], [6.015, 10.024, 1.418], [6.015, 2.005, 1.418], [2.005, 8.019, 2.835], [2.005, 12.029, 2.835], [2.005, 4.01, 2.835], [6.015, 8.019, 2.835], [6.015, 12.029, 2.835], [6.015, 4.01, 2.835], [4.01, 4.01, 4.253], [4.01, 8.019, 4.253], [4.01, 0.0, 4.253], [8.019, 4.01, 4.253], [8.019, 8.019, 4.253], [8.019, 0.0, 4.253], [3.985, 6.006, 5.643], [4.0, 10.015, 5.699], [3.997, 2.015, 5.678], [7.997, 6.01, 5.661], [8.011, 10.047, 5.723], [8.055, 1.997, 5.641], [5.968, 6.01, 7.055], [6.057, 2.001, 7.016], [1.987, 1.996, 7.125], [2.01, 10.008, 7.155], [5.988, 10.091, 7.15], [1.995, 5.969, 7.058], [5.947, 8.005, 8.514], [6.038, 3.986, 8.449], [2.12, 12.05, 8.598], [5.974, 0.119, 8.57], [1.925, 4.014, 8.556], [1.93, 7.919, 8.515], [0.043, 11.858, 9.887], [3.958, 8.17, 9.959], [4.004, 3.626, 9.803], [7.924, 4.476, 10.026], [4.043, 0.854, 10.112], [7.875, 7.228, 9.831], [5.461, 10.629, 11.703], [1.319, 1.668, 11.716], [5.418, 4.656, 11.679], [1.524, 7.693, 11.821], [3.723, 2.728, 12.361], [-0.24, 5.882, 12.348], [7.743, 11.8, 12.504], [3.766, 8.841, 12.5], [5.403, 6.904, 12.61], [1.38, 9.94, 12.67], [5.426, 0.88, 12.715], [1.416, 3.939, 12.67], [7.022, 2.868, 13.036], [7.004, 8.913, 13.113], [2.984, 11.894, 13.054], [3.019, 5.917, 13.109], [5.394, 4.807, 14.43], [5.374, 10.843, 14.468], [1.375, 1.824, 14.449], [1.372, 7.84, 14.493], [6.962, 6.85, 14.689], [2.964, 3.857, 14.685], [6.953, 0.863, 14.74], [2.943, 9.884, 14.744], [4.551, 1.813, 15.028], [4.564, 7.802, 15.063], [0.558, 4.803, 15.027], [0.541, 10.821, 15.076], [6.963, 8.886, 16.39], [2.95, 5.884, 16.382], [6.973, 2.896, 16.37], [2.97, 11.917, 16.376], [0.542, 0.842, 16.709], [4.549, 9.857, 16.718], [0.535, 6.845, 16.713], [4.553, 3.847, 16.691], [6.154, 11.91, 17.063], [2.143, 8.905, 17.071], [6.151, 5.897, 17.036], [2.147, 2.894, 17.03], [0.535, 10.837, 18.357], [4.552, 7.826, 18.36], [0.546, 4.822, 18.342], [4.543, 1.817, 18.33], [2.138, 0.841, 18.673], [6.149, 9.856, 18.689], [2.146, 6.854, 18.682], [6.153, 3.851, 18.669], [7.753, 1.82, 19.011], [3.739, 10.836, 19.019], [7.76, 7.824, 19.019], [3.751, 4.82, 19.002], [6.154, 11.912, 20.302], [2.129, 8.901, 20.323], [6.139, 5.894, 20.313], [2.138, 2.899, 20.281], [7.746, 3.852, 20.636], [3.745, 0.845, 20.629], [7.746, 9.871, 20.657], [3.734, 6.864, 20.651], [5.334, 2.881, 20.972], [1.326, 11.915, 20.985], [5.341, 8.896, 20.994], [1.317, 5.886, 20.974]]}}], "notes_on_the_results": {"notes": ["in cell 1 the two interfaces together are rich in the semiconductor's anions, as the search could choose among a face's endings and add atoms; a real contact with fewer to draw on could have another barrier", "the chemical potentials given are in the middle of the range that the two crystals allow; the search could add or remove atoms at those, as if from a reservoir, and the interface energy includes what that gained; had the two crystals been their only source, with pure elements left over, the same cells would give about 1.7 J/m², or less if those elements reacted in turn", "at electron barriers under 0.23 eV the Fermi level is inside r²SCAN's own conduction band, whose electrons may hold the barrier up", "the calculated gap is 0.2 to 0.4 eV narrower than the measured one"]}, "run_times": ["structure search with the learned potential PET-MAD, 2 runs (155 to 182 atoms): 409 to 923 s each on 16 vCPUs (AMD EPYC, Intel Xeon).", "r²SCAN relaxation in our DFT code, 2 runs (155 to 182 atoms): 240 to 692 s each on 16 vCPUs (AMD EPYC, Intel Xeon).", "r²SCAN single point in our DFT code (155 atoms): 414 s on 60 vCPUs (AMD EPYC).", "r²SCAN single point in our DFT code (182 atoms): 230 s on 60 vCPUs (AMD EPYC)."]}